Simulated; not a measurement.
{"formula": "MnTiNbSe4", "space_group": "P1", "property": "magnetic ground state among collinear orders", "method": {"name": "r²SCAN", "program": "our DFT code", "known_error": "On metals of V to Ni other than oxides and halides in our tests, it told rightly whether a magnet has a net moment or is an antiferromagnet in 82 of 96, made strong magnets' net moments 14% too large on average, and gave moments to 13 of 22 that have no magnetic order. Its competing phases and elements may have used any of our builds. Put on one zero, their energies agreed within 0.13 meV per atom in nine of ten, but about one magnetic run in fifty ended in another state."}, "notes": ["The moments are spins alone, and a site's is that within a sphere whose radius is about 0.4 of its atom's shortest bond.", "A label such as Mn1 counts that element's sites, in the structure's order.", "Plain r²SCAN's moments in the antiferromagnetic metals that we tested were about right where the measured ones are large, but 1 to 2 μB too high where those are about 2 μB or less. Plain r²SCAN also gives moments, small or large, to many metals that have no magnetic order."], "caution": "Some of these results are doubtful; see the notes after them.", "values": {"magnetic_order": "antiferromagnetic", "kind_of_order_is_decided_in_this_method": true, "net_moment_μB_per_formula_unit": 0.0, "site_moments_μB": {"Mn1": [4.27, -4.27], "Mn2": [4.2, -4.2], "Ti2": [0.65, -0.65], "Ti1": [0.66, -0.66], "Nb1": [0.63, -0.63], "Nb2": [0.11, -0.11], "Se8": [0.05, -0.05], "Se1": [0.04, -0.04]}, "list_of_orders_from_another_structure_or_filling": [{"order": "the ground state's order (spins opposed in half of the Mn–Mn pairs at 3.55 Å and none at 6.40 Å)", "energy_meV_per_magnetic_atom": -25}, {"order": "spins opposed in all of the Mn–Mn pairs at 3.55 Å and all at 6.40 Å (no moment on Ti and 0.7 μB on Nb)", "energy_meV_per_magnetic_atom": -25}, {"order": "spins opposed in all of the Mn–Mn pairs at 3.55 Å and half at 6.40 Å (0.1 μB on Ti and 0.7 μB on Nb)", "energy_meV_per_magnetic_atom": -23}, {"order": "spins opposed in half of the Mn–Mn pairs at 3.55 Å and all at 6.40 Å (0.5 μB on Ti and 0.4 to 0.7 μB on Nb)", "energy_meV_per_magnetic_atom": -23}, {"order": "parallel spins (0.1 μB on Ti and 0.1 μB on Nb)", "energy_meV_per_magnetic_atom": 0}]}, "structure": {"cell": {"a": 6.391, "b": 7.193, "c": 7.2, "alpha": 75.49, "beta": 89.97, "gamma": 65.06}, "sites": [["Mn", "1a", 0, 0, 0], ["Mn", "1a", 0.0229, 0.9942, 0.507], ["Ti", "1a", 0.7031, 0.504, 0.3731], ["Ti", "1a", 0.716, 0.5073, 0.8805], ["Nb", "1a", 0.3056, 0.4919, 0.6028], ["Nb", "1a", 0.3095, 0.4931, 0.1591], ["Se", "1a", 0.0273, 0.2782, 0.6807], ["Se", "1a", 0.0323, 0.2759, 0.1869], ["Se", "1a", 0.4643, 0.7747, 0.0585], ["Se", "1a", 0.4719, 0.7671, 0.5623], ["Se", "1a", 0.5458, 0.2413, 0.9435], ["Se", "1a", 0.5707, 0.2033, 0.4515], ["Se", "1a", 0.9661, 0.7365, 0.3187], ["Se", "1a", 0.9964, 0.7137, 0.8261]], "relaxed_in": "r²SCAN", "starting_structure": "a calculated one from the Open Quantum Materials Database"}, "ground_state": {"method": "r²SCAN", "program": "our DFT code", "energy_above_hull_meV_per_atom": 53}, "repeats": [{"of": "relaxation and ground state", "report": ["It gave no result. It was stopped before it finished."], "run_times": {"this_calculation": ["VASP, r²SCAN single point, 11 runs (28 atoms, spin-polarised, light settings): from 38 min to 5.5 h (both of those: 60 k-points) on 16 vCPUs (AMD EPYC), summing to 17 h.", "VASP, r²SCAN single point, 5 runs (spin-polarised): from 79 min (28 atoms, 112 k-points) to 3.2 h (56 atoms, 36 k-points, light settings) on 32 vCPUs, summing to 10 h.", "The learned potential PET-OMat, finite-difference Hessian to precondition DFT's relaxation (28 atoms): 16 s on 4 vCPUs (AMD EPYC).", "VASP, r²SCAN relaxation (28 atoms, 40 k-points, spin-polarised, 7 steps): 2.7 h on 32 vCPUs (AMD EPYC).", "VASP, r²SCAN single point, unfinished (56 atoms, 36 k-points, spin-polarised, light settings): 10 h on 32 vCPUs (AMD EPYC).", "Together these used 1020 vCPU-hours."]}}], "notes_on_the_results": {"notes": ["By their coarse meshes of k-points, the list's energies can be several meV off.", "The runs in the list of orders had another structure, spin state or filling of the orbitals than the ground state, so their energies don't measure the coupling of its spins.", "The crystal's relaxation began in space group Cm with 7 atoms in the primitive cell, and didn't keep that symmetry.", "Spins are parallel out to 3.05 Å, and opposed in all of the Mn2–Nb1 pairs at 3.17 Å and in all of the Mn1–Ti2 pairs at 3.19 Å.", "This is the lowest state found from 11 collinear starts. The list's distances and energies, per magnetic atom, are from rougher runs with fewer k-points, on the structure to which parallel spins first relaxed. With the two compared states relaxed and with the full k-points, this state lies 12.5 meV per magnetic atom below the state whose large Mn spins are parallel. The list leaves out further states, from −22 up. The atoms that count as magnetic here are all of the Mn, all of the Ti and half of the Nb.", "Parallel spins gain 34 meV per magnetic atom by a distortion that changes the crystal's symmetry, to which an opposed order led, and the comparison allows for that.", "The ground state's bands, in r²SCAN, touch or overlap only slightly, and that functional can close a real gap."]}}